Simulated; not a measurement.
{"property": "hyperfine couplings of a paramagnetic defect, as ESR and ENDOR would see them", "host": "β-Ga₂O₃", "formula": "Ga2O3", "defect": "Fe on a site of Ga next to Zn on a site of Ga", "symbol": "Fe_Ga–Zn_Ga", "charge": 1, "spin_S": "3/2", "lies_on": "site 1 of Ga's 2 kinds (4 O at a mean 1.84 Å in the crystal) and site 2 of Ga's 2 kinds (6 O at a mean 2.00 Å in the crystal)", "method": "Every coupling is calculated by DFT, and not measured, in the plane-wave PAW program VASP 6.6.1 (a patched build), with the tensors as in Szász, Hornos, Marsman and Gali (Phys. Rev. B 88, 075202). Each is under its method's name: the screened hybrid HSE06; DD-PBE0, an unscreened hybrid with a share of 1/ε∞ = 0.265 of exact exchange (with ε∞ from r²SCAN in our DFT code); the meta-GGA r²SCAN; or the GGA PBEsol. With less exact exchange a trapped carrier tends to spread further. The cell has 170 sites, on r²SCAN's lattice from our DFT code, with the Γ point alone, a cutoff of 405 eV and the PAW files Fe_pv, Ga_d_GW, O and Zn_GW. The starting structure and the spin came from an earlier search over sites, shapes and spins, in r²SCAN and HSE06 in our DFT code. HSE06 relaxed it at that spin, aiming at forces under 0.05 eV/Å. Each method was then made self-consistent at that one structure and spin, from HSE06's orbitals. The contact term includes VASP's perturbative term for the core's polarisation at Fe and O, which VASP finds with a GGA's potential in every method. It leaves out the frozen core's polarisation at Ga and Zn. No zero-field splitting is given, since this method can't give one for spins on heavier atoms or on separate anions. The calculation is scalar-relativistic, with no spin–orbit coupling, and so has no g shift and no orbital term. It has no vibrations either. Nuclear spins, moments and abundances are from EasySpin's table, after Stone (IAEA INDC(NDS)-0658 and 0650). For Zn the quadrupole moment is from Stone's later table (INDC(NDS)-0833).", "lab_check": "For transition-metal guests' own nuclei, the method missed its check against 28 measured couplings: HSE06's median error in a coupling's size was 39%, with 8 within 30%. DD-PBE0's was 39%, r²SCAN's 51% and PBEsol's 48%. Even the 16 d³ and d⁵ ions of V to Fe, which have little orbital moment, were all too small in size in HSE06, by 30 to 57%. The 5 d⁷ and d⁸ ions of Co, Ni and Cu, whose orbital term is left out, were all too large, by 15 to 216%. For nuclei other than transition-metal guests' own, the method passed its check against 73 measured couplings of 45 centres: HSE06's median error in a coupling's size was 7%, with 65 within 30%. DD-PBE0's was 7%, r²SCAN's 10% and PBEsol's 19%. HSE06's median error in 16 measured quadrupole couplings' sizes was 8%, and 58 of 71 centres had the point group of their source's model. Signs weren't checked, and many of the measured values were read from abstracts or from others' tables. Another 8 measured centres have no finished calculation.", "known_error": "In tests in HSE06 on a few centres, the largest coupling of the atom with the most spin changed by up to 7% in a cell twice as large (5 centres, in SiC, AlN, Si₃N₄ and HfO₂), by up to 3% with a higher cutoff and finer grids (9 centres), and by under 1% when relaxed further (10). In the first two of those tests, weaker couplings changed by up to 11% and 6%. All of those were at the Γ point. For five more centres in smaller cells of InGaZnO₄, In₂O₃ and ZnO, three of them at a mean-value point, the higher cutoff and finer grids changed none by over 4%. In narrower gaps the spin reaches further, and the errors are larger: for Se⁺ in Si, in PBEsol, 512 sites on a mesh changed the nearest Si's coupling by about 20%, and a weaker one by over a factor of two. Each PAW file was tested on a few small radicals or free ions, against all-electron X2C in PySCF in the same functional, with the coupling's operator by our own code. Each isotope below has VASP's error in a for the worst test with s-like spin, and for the worst with pure p or d spin, whose a comes from polarisation alone, where there was such a test. Those errors are percentages of the all-electron HSE06 value, and a positive one lies on the side away from zero. With p or d spin, much of r²SCAN's and PBEsol's difference from HSE06 in a is this error in the core's treatment, so b and the atoms' spins compare the functionals more fairly. The field gradients weren't tested in that way. Quadrupole couplings of B, Zn, Ga, Ge and In may be somewhat off. Searching 61 defects again, with three times the random moves, found a lower state at 7 of their 183 stable charges (4%).", "definitions": "Couplings are for H = S·A·I, with the state's whole spin S, and include the sign of the isotope's magnetic moment. The isotropic part a is the contact term. The axial part b is half of the dipolar principal value of largest size, so an axial tensor has a + 2b along its axis and a − b across it. At g = 2, 28.0 MHz splits a line by 1 mT. Vzz is the electric field gradient's principal value of largest size, and η is |Vxx − Vyy|/|Vzz|. In the methods other than HSE06, b and Vzz are from the principal values whose axes lie nearest to HSE06's. An atom's spin is the net spin, in electrons, of all the space that is nearer to it than to any other atom, so a vacancy's is shared among its neighbours. The parts by angular momentum are those within its PAW sphere, which misses much of a diffuse orbital and can take in some of a neighbour's. Places are in Å from the defect's middle. They and the axes are in the Cartesian frame of the primitive cell below. A small v is a vacancy.", "notes": ["Another state, with S = 5/2, was relaxed too, and in HSE06 lies 0.02 eV below this one, which is too close to tell which is the ground state.", "Spin lies in the d shell of Fe. Except in high-spin d⁵ and octahedral d³, the missing orbital term can change its couplings by up to a factor of three, or even their sign."], "structure_in_HSE06": {"in_words": "One Fe lies on a 6-fold site of Ga, with 6 O at 1.72 to 2.00 Å. One Zn lies on a 4-fold site of Ga, with 4 O at 1.88 to 2.07 Å. Those two atoms are 3.43 Å apart.", "atoms_as_element_x_y_z_spin": ["Fe 0.07 0.75 1.54 2.76", "Zn -0.07 -0.75 -1.54 0.01", "O 0.35 -0.57 0.48 0.23", "O 0.36 2.14 0.42 0.05", "O -1.77 0.77 1.23 0.03", "O -1.08 -2.33 -1.68 0.00", "O -1.12 0.81 -1.70 0.01", "O 1.88 0.77 2.13 -0.07", "O 1.36 -0.76 -2.81 0.00", "O -0.11 -0.66 2.91 -0.04", "O -0.11 2.20 2.90 -0.02"]}, "spin_on_all_atoms_by_element": {"HSE06": {"Fe": 2.76, "Ga": 0.03, "O": 0.21, "Zn": 0.01}, "DD-PBE0": {"Fe": 2.8, "Ga": 0.03, "O": 0.17, "Zn": 0.01}, "r²SCAN": {"Fe": 2.4, "Ga": 0.03, "O": 0.56, "Zn": 0.02}, "PBEsol": {"Fe": 2.14, "Ga": 0.03, "O": 0.8, "Zn": 0.02}}, "isotopes": {"⁵⁷Fe": {"I": "1/2", "γ/2π_MHz/T": 1.379, "natural_abundance_percent": 2.119, "tests_on_radicals": {"with pure d spin": {"all_electron_a_in_HSE06_MHz": -40.0, "VASP's_error_percent": {"HSE06": -3, "r²SCAN": 23, "PBEsol": 2}}}}, "⁶⁷Zn": {"I": "5/2", "γ/2π_MHz/T": 2.669, "Q_barn": 0.122, "natural_abundance_percent": 4.1, "tests_on_radicals": {"with s-like spin": {"all_electron_a_in_HSE06_MHz": 577, "VASP's_error_percent": {"HSE06": -2, "r²SCAN": -1, "PBEsol": 0}}, "VASP's_error_in_b_in_HSE06_percent": 3}}, "¹⁷O": {"I": "5/2", "γ/2π_MHz/T": -5.774, "Q_barn": -0.0256, "natural_abundance_percent": 0.038, "tests_on_radicals": {"with s-like spin": {"all_electron_a_in_HSE06_MHz": -275, "VASP's_error_percent": {"HSE06": 3, "r²SCAN": 15, "PBEsol": 6}}, "with pure p spin": {"all_electron_a_in_HSE06_MHz": -58.8, "VASP's_error_percent": {"HSE06": 5, "r²SCAN": 69, "PBEsol": 19}}, "VASP's_error_in_b_in_HSE06_percent": 2}}, "⁶⁹Ga": {"I": "3/2", "γ/2π_MHz/T": 10.248, "Q_barn": 0.171, "natural_abundance_percent": 60.108, "tests_on_radicals": {"with s-like spin": {"all_electron_a_in_HSE06_MHz": 1783, "VASP's_error_percent": {"HSE06": -1, "r²SCAN": -3, "PBEsol": 0}}, "with pure p spin": {"all_electron_a_in_HSE06_MHz": -310, "VASP's_error_percent": {"HSE06": 22, "r²SCAN": 31, "PBEsol": 5}}, "VASP's_error_in_b_in_HSE06_percent": -2}}}, "about_the_shells": "No symmetry was imposed on the runs. The approximate point group has those of the crystal's operations that keep the nearby atoms within 0.07 Å (0.2 Å in a flexible network, if its bonds match), and the main spins and their couplings within 15%, in HSE06 or on a mesh if one was run. Spins and tensors are averaged over it, since the supercell and its k-point often have less symmetry than the defect. Where they split like nuclei by more than that, the group found is too low. A shell is the nuclei of one element that lie about as far from the defect's middle and whose principal values match within about 5% of the largest, by symmetry or by chance. Its values are their mean, and its place, neighbours and axis are those of one of them. Only the defect's own atoms, those with the most spin and the most strongly coupled are given, and none that lies nearly as close to the defect's image in the next cell. The values are for one frozen structure, whose spin can be gathered on fewer atoms than ESR finds. A real centre that hops or tunnels between like distortions shows their average, and one on another of the host's sites may differ.", "approximate_point_group": "C1", "shells": [{"nucleus": "⁵⁷Fe", "count": 1, "role": "the defect's own and the one with the most spin in HSE06", "place_Å": "0.07 0.75 1.54", "neighbours": "6 O at 1.72 to 2.00 Å", "spin_on_each_atom": {"HSE06": 2.757, "DD-PBE0": 2.796, "r²SCAN": 2.402, "PBEsol": 2.141}, "spin_in_its_sphere_in_HSE06": {"s": 0.015, "p": 0.023, "d": 2.694}, "isotropic_a_MHz": {"HSE06": -13.8, "DD-PBE0": -14.0, "r²SCAN": -11.6, "PBEsol": -12.5}, "core's_part_of_a_in_HSE06_MHz": -31.1, "axial_b_MHz": {"HSE06": 1.15, "DD-PBE0": 1.15, "r²SCAN": 0.89, "PBEsol": 0.91}, "principal_values_in_HSE06_MHz": [-15.8, -14.1, -11.5], "axis_of_b_in_HSE06": "-0.33 -0.40 0.86"}, {"nucleus": "⁶⁷Zn", "count": 1, "role": "the defect's own", "place_Å": "-0.07 -0.75 -1.54", "from_the_nearest_atom_with_the_most_spin_Å": 3.43, "neighbours": "4 O at 1.88 to 2.07 Å", "spin_on_each_atom": {"HSE06": 0.007, "DD-PBE0": 0.007, "r²SCAN": 0.016, "PBEsol": 0.024}, "spin_in_its_sphere_in_HSE06": {"p": 0.001, "d": 0.006}, "isotropic_a_MHz": {"HSE06": -0.32, "DD-PBE0": -0.15, "r²SCAN": -1.72, "PBEsol": -1.58}, "axial_b_MHz": {"HSE06": 0.45, "DD-PBE0": 0.42, "r²SCAN": 0.77, "PBEsol": 0.98}, "principal_values_in_HSE06_MHz": [-0.82, -0.71, 0.58], "axis_of_b_in_HSE06": "0.05 0.23 0.97", "quadrupole_coupling_eQVzz/h_MHz": {"HSE06": 25.7, "DD-PBE0": 25.7, "r²SCAN": 26.1, "PBEsol": 25.9}, "η_in_HSE06": 0.17}, {"nucleus": "¹⁷O", "count": 1, "place_Å": "0.35 -0.57 0.48", "from_the_nearest_atom_with_the_most_spin_Å": 1.72, "neighbours": "1 Fe at 1.72 Å, 1 Zn at 2.07 Å and 1 Ga at 2.10 Å", "spin_on_each_atom": {"HSE06": 0.229, "DD-PBE0": 0.216, "r²SCAN": 0.297, "PBEsol": 0.342}, "spin_in_its_sphere_in_HSE06": {"s": 0.005, "p": 0.186}, "isotropic_a_MHz": {"HSE06": -12.3, "DD-PBE0": -12.6, "r²SCAN": -15.5, "PBEsol": -6.68}, "core's_part_of_a_in_HSE06_MHz": 10.9, "axial_b_MHz": {"HSE06": 13.6, "DD-PBE0": 13.8, "r²SCAN": 11.5, "PBEsol": 11.1}, "principal_values_in_HSE06_MHz": [-36.5, -15.2, 14.8], "axis_of_b_in_HSE06": "-0.16 0.84 0.51", "quadrupole_coupling_eQVzz/h_MHz": {"HSE06": -6.26, "DD-PBE0": -6.45, "r²SCAN": -5.07, "PBEsol": -4.02}, "η_in_HSE06": 0.22}, {"nucleus": "¹⁷O", "count": 1, "place_Å": "0.36 2.14 0.42", "from_the_nearest_atom_with_the_most_spin_Å": 1.81, "neighbours": "1 Fe at 1.81 Å and 2 Ga at 1.93 to 2.07 Å", "spin_on_each_atom": {"HSE06": 0.05, "DD-PBE0": 0.041, "r²SCAN": 0.12, "PBEsol": 0.16}, "spin_in_its_sphere_in_HSE06": {"s": 0.002, "p": 0.035}, "isotropic_a_MHz": {"HSE06": -7.3, "DD-PBE0": -7.34, "r²SCAN": -8.8, "PBEsol": -4.66}, "core's_part_of_a_in_HSE06_MHz": 2.28, "axial_b_MHz": {"HSE06": 7.78, "DD-PBE0": 7.94, "r²SCAN": 6.28, "PBEsol": 6.1}, "principal_values_in_HSE06_MHz": [-21.2, -8.95, 8.26], "axis_of_b_in_HSE06": "0.18 0.90 -0.40", "quadrupole_coupling_eQVzz/h_MHz": {"HSE06": -6.79, "DD-PBE0": -6.93, "r²SCAN": -5.65, "PBEsol": -4.82}, "η_in_HSE06": 0.74}, {"nucleus": "¹⁷O", "count": 1, "place_Å": "-1.77 0.77 1.23", "from_the_nearest_atom_with_the_most_spin_Å": 1.86, "neighbours": "1 Fe at 1.86 Å and 2 Ga at 1.89 Å", "spin_on_each_atom": {"HSE06": 0.027, "DD-PBE0": 0.023, "r²SCAN": 0.066, "PBEsol": 0.092}, "spin_in_its_sphere_in_HSE06": {"s": 0.002, "p": 0.018}, "isotropic_a_MHz": {"HSE06": -6.3, "DD-PBE0": -6.35, "r²SCAN": -7.25, "PBEsol": -4.93}, "core's_part_of_a_in_HSE06_MHz": 1.13, "axial_b_MHz": {"HSE06": -4.52, "DD-PBE0": -4.47, "r²SCAN": -4.92, "PBEsol": -5.45}, "principal_values_in_HSE06_MHz": [-15.3, -5.36, 1.8], "axis_of_b_in_HSE06": "0.12 -0.12 0.99", "quadrupole_coupling_eQVzz/h_MHz": {"HSE06": 7.3, "DD-PBE0": 7.34, "r²SCAN": 6.64, "PBEsol": 6.18}, "η_in_HSE06": 0.76}, {"nucleus": "⁶⁹Ga", "count": 1, "place_Å": "0.06 -2.34 1.56", "from_the_nearest_atom_with_the_most_spin_Å": 3.09, "neighbours": "6 O at 1.91 to 2.16 Å", "spin_on_each_atom": {"HSE06": 0.006, "DD-PBE0": 0.006, "r²SCAN": 0.007, "PBEsol": 0.009}, "spin_in_its_sphere_in_HSE06": {"s": 0.002, "p": 0.004, "d": 0.002}, "isotropic_a_MHz": {"HSE06": 8.83, "DD-PBE0": 9.14, "r²SCAN": 8.2, "PBEsol": 12.2}, "axial_b_MHz": {"HSE06": 1.57, "DD-PBE0": 1.56, "r²SCAN": 1.68, "PBEsol": 1.86}, "principal_values_in_HSE06_MHz": [12.0, 7.43, 7.08], "axis_of_b_in_HSE06": "0.03 0.99 -0.12", "quadrupole_coupling_eQVzz/h_MHz": {"HSE06": 20.8, "DD-PBE0": 20.9, "r²SCAN": 19.9, "PBEsol": 19.7}, "η_in_HSE06": 0.96}, {"nucleus": "⁶⁹Ga", "count": 1, "place_Å": "0.06 3.84 1.57", "from_the_nearest_atom_with_the_most_spin_Å": 3.09, "neighbours": "6 O at 1.91 to 2.11 Å", "spin_on_each_atom": {"HSE06": 0.003, "DD-PBE0": 0.003, "r²SCAN": 0.003, "PBEsol": 0.004}, "spin_in_its_sphere_in_HSE06": {"s": 0.002, "p": 0.002}, "isotropic_a_MHz": {"HSE06": 8.49, "DD-PBE0": 8.83, "r²SCAN": 6.15, "PBEsol": 7.62}, "axial_b_MHz": {"HSE06": 1.08, "DD-PBE0": 1.08, "r²SCAN": 1.06, "PBEsol": 1.1}, "principal_values_in_HSE06_MHz": [10.6, 7.59, 7.23], "axis_of_b_in_HSE06": "0.00 1.00 -0.01", "quadrupole_coupling_eQVzz/h_MHz": {"HSE06": 20.0, "DD-PBE0": 20.1, "r²SCAN": 19.0, "PBEsol": 18.8}, "η_in_HSE06": 0.78}, {"nucleus": "¹⁷O", "count": 1, "place_Å": "1.88 0.77 2.13", "from_the_nearest_atom_with_the_most_spin_Å": 1.9, "neighbours": "1 Fe at 1.90 Å and 3 Ga at 1.92 to 2.17 Å", "spin_on_each_atom": {"HSE06": -0.073, "DD-PBE0": -0.078, "r²SCAN": -0.029, "PBEsol": -0.011}, "spin_in_its_sphere_in_HSE06": {"p": -0.068}, "isotropic_a_MHz": {"HSE06": -2.15, "DD-PBE0": -2.17, "r²SCAN": -1.73, "PBEsol": -1.8}, "core's_part_of_a_in_HSE06_MHz": -3.66, "axial_b_MHz": {"HSE06": 5.01, "DD-PBE0": 5.24, "r²SCAN": 2.99, "PBEsol": 2.25}, "principal_values_in_HSE06_MHz": [7.87, -7.78, -6.54], "axis_of_b_in_HSE06": "0.82 0.06 0.57", "quadrupole_coupling_eQVzz/h_MHz": {"HSE06": -5.46, "DD-PBE0": -5.54, "r²SCAN": -4.72, "PBEsol": -4.17}, "η_in_HSE06": 0.67}], "agreement_between_methods": {"about": "Each is against HSE06. The overlap is 1 − Σ|s − s′|/Σ(|s| + |s′|) over all atoms, and is 1 where their spins are the same. The counts and the mean are over the shells above that have a principal value of 5 MHz or more in HSE06, and the mean is of the changes' sizes, in the principal value whose axis lies nearest to that of HSE06's largest. DD-PBE0 has nearly HSE06's share of exact exchange in this host, so their agreement is little test.", "DD-PBE0": {"overlap_of_the_atoms'_spins": 0.99, "shells_with_the_same_sign_of_a": "7 of 7", "same_strongest_shell": true, "mean_change_in_the_largest_principal_value_percent": 2}, "r²SCAN": {"overlap_of_the_atoms'_spins": 0.89, "shells_with_the_same_sign_of_a": "7 of 7", "same_strongest_shell": true, "mean_change_in_the_largest_principal_value_percent": 16}, "PBEsol": {"overlap_of_the_atoms'_spins": 0.81, "shells_with_the_same_sign_of_a": "7 of 7", "same_strongest_shell": true, "mean_change_in_the_largest_principal_value_percent": 23}}, "host_crystal": {"space_group": "C2/m", "primitive_cell_Å": ["0.0000 3.0398 0.0000", "-1.3888 0.0000 5.6410", "6.1283 -1.5199 0.0022"], "supercell_matrix": [[-2, -2, -1], [-4, 1, 0], [1, -1, -2]], "nearest_image_Å": 12.6}, "run_times": ["a rough start in PBEsol or PBEsol+U, an HSE06 relaxation, and the couplings in HSE06 and then in the three other methods, in VASP (170 atoms): 17,642 s on 32 vCPUs (AMD EPYC).", "a rough start in PBEsol or PBEsol+U and an HSE06 relaxation of the other state, in VASP (170 atoms): 9,481 s on 32 vCPUs (AMD EPYC)."]}